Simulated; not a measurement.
{"formula": "Ba2YOsO6", "space_group": "Fm-3m", "property": "lattice thermal conductivity", "of": {"temperature_K": 300}, "method": {"name": "the phonons' Boltzmann equation with three-phonon, four-phonon and isotope scattering but none by spins, and wave-like tunnelling between branches, on forces from r²SCAN", "program": "The DFT code, phono3py 4.13 and FourPhonon 1.3, with our own scripts for the force constants", "known_error": "In our test of r²SCAN near 300 K on 44 crystals that are bonded in three dimensions, it lay typically 13% above single crystals' measured values and 50% above polycrystals', and one in ten was off by a factor of 2. None of those was a metal or a magnet, or held hydrogen."}, "notes": ["The crystal is taken as perfectly ordered, and any mixing of its elements on one kind of site, as in a solid solution, would usually lower the conductivity, and greatly if their masses differ widely.", "The conductivity is a mean over directions, for the perfect lattice as it is at 0 K, whether or not that survives to this temperature.", "The force constants were fitted to the forces in 26 randomly displaced supercells, with Born charges found by perturbation theory with PBEsol+U, on the crystal as relaxed in that, with a U of 2.5 eV on Os.", "The strongest bonds set the cubic forces' share, which says little of a loosely held atom.", "The carriers' medians are weighted by the heat that each mode carries, and that of the free path needn't be the product of the other two. These medians follow whichever modes still carry the heat, so more scattering can raise them.", "Branches are counted from the lowest at each wavevector.", "The phonons' mesh has 729 wavevectors, and a listed mode's share of the heat is that of all its equivalent wavevectors together. The modes nearest Γ also stand for the longer waves that the mesh misses, so their shares, and those of the lowest frequencies, depend on the mesh. The four-phonon rates are sampled at random, so the lifetime and share of a mode that is scattered mostly that way can be far off.", "Tunnelling between branches is in the conductivity, and is left out of the shares of the heat and of the medians.", "The heat capacity and the diffusivity too are the vibrations' alone.", "Wavevectors q are in the reciprocal axes of the conventional cell.", "The values leave out spin–orbit coupling.", "The remaining notes are on the crystal's structure and ground state.", "The magnetic orders were compared without spin–orbit coupling, which is strong on Os, and can change which is lowest.", "r²SCAN can choose the wrong magnetic order, or give one to a crystal that really has none."], "caution": "The crystal's structure or ground state is in some doubt; see the notes after the results.", "values": {"conductivity_W_per_m_K": 7.0, "isotopically_pure_conductivity_W_per_m_K": 7.1, "conductivity_in_100_nm_grains_W_per_m_K": 5.1, "frequency_below_which_heat_is_carried_in_100_nm_grains_cm-1": {"50%": 114, "90%": 263}, "percent_of_heat_by_the_lowest_three_branches_in_100_nm_grains": 39, "lattice_thermal_diffusivity_mm2_per_s": 3.0, "isochoric_heat_capacity_MJ_per_m3_K": 2.32, "heat_carriers": {"median_free_path_nm": 13, "median_speed_km_per_s": 2.9, "median_lifetime_ps": 7.6, "percent_of_heat_capacity_that_carries_half_the_heat": 2.7}, "frequency_below_which_heat_is_carried_cm-1": {"50%": 81, "90%": 215}, "percent_of_heat_by_frequency_cm-1": {"0 to 50": 25, "50 to 100": 32, "100 to 150": 26, "150 to 200": 7, "200 to 250": 3, "250 to 300": 3, "over 300": 5}, "percent_of_heat_by_branch": {"1": 15, "2": 16, "3": 23, "4": 1, "5": 1, "6": 2, "7 to 30": 42}, "modes_that_carry_the_most_heat": [{"branch": 3, "at": "q = (1/9, 1/9, 1/9)", "equivalent_wavevectors": 8, "frequency_cm-1": 43, "speed_km_per_s": 5.5, "lifetime_ps": 25, "percent_of_heat": 6.2}, {"branch": 3, "at": "q = (2/9, 0, 0)", "equivalent_wavevectors": 6, "frequency_cm-1": 55, "speed_km_per_s": 5.6, "lifetime_ps": 32, "percent_of_heat": 5.8}, {"branch": 3, "at": "q = (1/3, 1/9, 1/9)", "equivalent_wavevectors": 24, "frequency_cm-1": 81, "speed_km_per_s": 4.2, "lifetime_ps": 16, "percent_of_heat": 5.1}, {"branch": 3, "at": "q = (2/9, 2/9, 0)", "equivalent_wavevectors": 12, "frequency_cm-1": 70, "speed_km_per_s": 4.8, "lifetime_ps": 19, "percent_of_heat": 4.2}, {"branch": 2, "at": "q = (1/9, 1/9, 1/9)", "equivalent_wavevectors": 8, "frequency_cm-1": 28, "speed_km_per_s": 3.4, "lifetime_ps": 42, "percent_of_heat": 4.1}, {"branch": 1, "at": "q = (1/9, 1/9, 1/9)", "equivalent_wavevectors": 8, "frequency_cm-1": 28, "speed_km_per_s": 3.4, "lifetime_ps": 42, "percent_of_heat": 4.1}, {"branch": 2, "at": "q = (1/3, 1/9, 1/9)", "equivalent_wavevectors": 24, "frequency_cm-1": 46, "speed_km_per_s": 2.9, "lifetime_ps": 14, "percent_of_heat": 2.1}, {"branch": 2, "at": "q = (2/9, 2/9, 0)", "equivalent_wavevectors": 12, "frequency_cm-1": 46, "speed_km_per_s": 3.0, "lifetime_ps": 24, "percent_of_heat": 2.1}], "heat_capacity_weighted_anharmonic_linewidth_percent_of_frequency": 1.4, "cubic_forces_at_classical_thermal_displacements_percent_of_harmonic": 16, "four_phonon_percent_of_heat_carrying_phonons_scattering": 18, "tunnelling_percent_of_conductivity": 3}, "structure": {"cell": {"a": 8.372}, "sites": [["Ba", "8c", 0.25, 0.25, 0.25], ["Y", "4a", 0, 0, 0], ["Os", "4b", 0.5, 0.5, 0.5], ["O", "24e", 0.2653, 0, 0]], "relaxed_in": "r²SCAN", "starting_structure": "a calculated one from the Materials Project"}, "ground_state": {"method": "r²SCAN", "program": "dft", "energy_above_hull_meV_per_atom": 0, "magnetic_order": "antiferromagnetic"}, "notes_on_the_results": {"notes": ["The forces are those of the antiferromagnetic state that was calculated, at 0 K. Its spins then have less symmetry than the crystal, so the fit averages the force constants over their domains, and misses the harmonic forces by 1.8%. Heat that the spins carry is left out, and so is their scattering of phonons. That scattering would lower the lattice's part, above all where the spins are disordered. In our test at 300 K, MnF₂, MnO and MnTe, and NiO and Fe₂O₃ with a U, came out at 0.7 to 1.4 times their measured conductivities, but Cr₂O₃ at 3.4 times.", "The conductivity would be 28% higher without four-phonon scattering, and 2% lower in the relaxation-time approximation.", "Our own correction for the longest sound waves, which phono3py's mesh samples poorly, gives 11% of the conductivity.", "The grains' walls are taken to scatter every phonon. The conductivity in grains includes 0.23 W/(m K) of tunnelling, which was calculated again with the walls' scattering added to the modes' widths.", "Tunnelling isn't calculated again for the mean values without four-phonon scattering and with one isotope of each element, but is held at 0.24 W/(m K).", "By the fitted force constants, the lowest optical mode at Γ is 70 cm⁻¹, with 100% of its kinetic energy on O; and the lowest mode of the waves that double the cell, at X, is 79 cm⁻¹, moving the atoms mostly along the wavevector, with 100% of its kinetic energy on Ba. A mode can be low because its atoms are heavy, so these shares needn't show which atom is held most loosely.", "A separate calculation of its harmonic spectrum, by frozen waves, found no imaginary mode at its own wavevectors.", "The remaining notes are on the crystal's structure and ground state.", "Without a U, the gap in r²SCAN of a compound with moments on an open d shell can be several times too narrow."]}, "run_times": {"this_property": ["Drawing of randomly displaced supercells: 1 s on 4 vCPUs (AMD EPYC).", "r²SCAN single point, 30 runs (spin-polarised): from 18 s (60 atoms, 2×2×2 k-mesh) to 72 s (100 atoms, 12 k-points) on 16 vCPUs (AMD EPYC), summing to 18 min.", "PBEsol+U single point, 2 runs (20 atoms, spin-polarised): 12 s (36 k-points) and 19 s (150 k-points) on 4 vCPUs (AMD EPYC).", "PBEsol+U single point (20 atoms, 256 k-points, spin-polarised): 10 s on 16 vCPUs (AMD EPYC).", "PBEsol+U relaxation (20 atoms, 64 k-points, spin-polarised, 5 steps): 13 s on 16 vCPUs (AMD EPYC).", "PBEsol+U single point with band energies, 2 runs (20 atoms, 150 k-points, spin-polarised): 13 s (bands at 12 k-points) and 21 s (bands at 68 k-points) on 16 vCPUs (AMD EPYC).", "PBEsol+U DFPT permittivity and Born charges with their ground state (20 atoms, 72 k-points, further k-points of its own for the field's response, spin-polarised): 39 s on 16 vCPUs (AMD EPYC).", "phono3py and FourPhonon, phonon Boltzmann transport with three-phonon scattering and randomly sampled four-phonon processes, after a fit of force constants to given forces (10 atoms, 729 three-phonon q-points): 57 s on 16 vCPUs (AMD EPYC).", "Together these used 5.4 vCPU-hours."]}}